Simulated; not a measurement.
{"formula": "Sr3Ir3Zn", "space_group": "Cmcm", "property": "magnetic ground state among collinear orders", "method": {"name": "r²SCAN", "program": "dft", "known_error": "On metals with no moment on V to Ni or in an f shell in our tests, it told rightly whether a magnet has a net moment or is an antiferromagnet in 4 of 7, gave moments to 7 of 18 that have no magnetic order, and made weak magnets' moments several times too large. Its competing phases and elements may have used any of our builds. Put on one zero, their energies agreed within 0.13 meV per atom in nine of ten, but about one magnetic run in fifty ended in another state."}, "notes": ["The moments are spins alone, and a site's is that within a sphere whose radius is about 0.4 of its atom's shortest bond.", "A label such as Ir1 counts that element's sites, in the structure's order.", "The values with spin–orbit coupling rest on a further run, with no atom moved and the spins started along c. All the others leave it out.", "The polarisation is averaged over about 0.1 eV."], "caution": "Some of these results are doubtful; see the notes after them.", "structure": {"cell": {"a": 4.512, "b": 11.048, "c": 13.52}, "sites": [["Sr", "4c", 0, 0.0233, 0.25], ["Sr", "8f", 0, 0.2682, 0.6066], ["Ir", "4c", 0, 0.3406, 0.25], ["Ir", "8f", 0, 0.4419, 0.0856], ["Zn", "4a", 0, 0, 0]], "relaxed_in": "r²SCAN", "starting_structure": "a calculated one from the Alexandria database"}, "values": {"magnetic_order": "ferromagnetic", "kind_of_order_is_decided_in_this_method": false, "net_moment_μB_per_formula_unit": 0.18, "magnetisation_T": 0.013, "site_moments_μB": {"Ir1": 0.07, "Ir2": 0.06}, "spin_polarisation_at_fermi_level_percent": 16, "with_spin_orbit": {"net_spin_moment_μB_per_formula_unit": 0.0}, "without_it_on_the_same_k_points": {"net_spin_moment_μB_per_formula_unit": 0.26}, "list_of_orders": [{"order": "parallel spins", "energy_meV_per_magnetic_atom": -1.0}, {"order": "no moments", "energy_meV_per_magnetic_atom": 0}]}, "ground_state": {"method": "r²SCAN", "program": "dft", "energy_above_hull_meV_per_atom": 0}, "notes_on_the_results": {"notes": ["By their coarse meshes of k-points, the list's energies can be several meV off.", "The magnetic order is undecided, since the lowest states are too close to rank with confidence. The values are for one of them. DFT often gives a metal weak moments that the real one lacks, so this one's may not be real.", "No state is clearly lower than this one, of those found from eight collinear starts. The list's distances and energies, per Ir, are from rougher runs with fewer k-points, on the structure relaxed from parallel spins. With the full k-points, and relaxed only where that promised a gain, the best other state lies 0.2 meV per Ir higher. One rougher run, whose opposed spins are slight within the atomic spheres, ended 0.9 meV per Ir above parallel spins, and isn't counted among the other states.", "Its states at the Fermi level have no value with spin–orbit coupling, since the ground state and the further runs with it and without it don't all have the same net moment, which may or may not be the coupling's doing.", "The moments vanish in a run with spin–orbit coupling, so the magnetic order that is given may exist only without it."]}}